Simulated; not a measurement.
{"formula": "C2H8N10O2", "space_group": "P2_1/c", "property": "relaxed structure and formation energy", "method": {"name": "r²SCAN+rVV10", "program": "dft", "known_error": "On molecular and organic crystals with hydrogen in our tests, none with a Hubbard U, it put 14 formation energies 0.1 eV per atom below their measured enthalpies, and made volumes 5% too small, on average. Its competing phases and elements may have used any of our builds. Put on one zero, their energies agreed within 0.13 meV per atom in nine of ten, but about one magnetic run in fifty ended in another state."}, "notes": ["A learned potential took the relaxation's first steps, and DFT finished it. No distortion of lower symmetry was looked for, except any that an order of spins or orbitals brings, so the crystal may be unstable against one.", "The hull is built from a list of measured and predicted phases of these elements, in the same method. Most of those were relaxed by a learned potential and then loosely by DFT, which in a few left the potential's cell as it was.", "The formation energy leaves out zero-point energy, which matters with so much hydrogen, and in our tests those of compounds rich in N–H bonds lay 0.06 to 0.19 eV per atom below their measured enthalpies.", "The cohesive energy is relative to free atoms, and not to free molecules.", "An organic compound can lie far above the hull and still keep, since its bonds change only over high barriers.", "The groups are judged by their atoms' distances, and leave out bonds to metals.", "A label such as H1 counts that element's sites, in the structure's order.", "The formation energy is relative to graphite, H₂ molecules, O₂ molecules and N₂ molecules.", "Our list of phases has no other structure of this formula, so none was compared.", "In a crystal of molecules, the gap in r²SCAN+rVV10 was typically 35 to 45% narrower than by G₀W₀ in our tests."], "structure": {"cell": {"a": 3.503, "b": 14.344, "c": 7.383, "beta": 101.38}, "sites": [["C", "4e", 0.0242, 0.0283, 0.4236], ["H", "4e", 0.2521, 0.1811, 0.7472], ["H", "4e", 0.3773, 0.7181, 0.5838], ["H", "4e", 0.3588, 0.6123, 0.6906], ["H", "4e", 0.3414, 0.1279, 0.9564], ["O", "4e", 0.1415, 0.6775, 0.968], ["N", "4e", -0.037, 0.1216, 0.4134], ["N", "4e", 0.034, 0.1515, 0.2519], ["N", "4e", 0.1301, 0.0012, 0.2673], ["N", "4e", 0.1326, 0.0782, 0.1662], ["N", "4e", 0.4655, 0.1606, 0.8576]], "relaxed_in": "r²SCAN+rVV10", "before_relaxation": {"source": "a calculated one from the Materials Cloud three-dimensional crystals database, as copied in the data set Massive Atomic Diversity", "space_group": "P2_1/c", "cell": {"a": 3.712, "b": 14.312, "c": 7.243, "beta": 102.07}, "sites": [["C", "4e", 0.0394, 0.0285, 0.4258], ["H", "4e", 0.2776, 0.1819, 0.7536], ["H", "4e", 0.3484, 0.717, 0.5792], ["H", "4e", 0.35, 0.6096, 0.6926], ["H", "4e", 0.382, 0.1264, 0.9681], ["O", "4e", 0.1051, 0.6792, 0.9648], ["N", "4e", 0.0001, 0.1231, 0.4179], ["N", "4e", 0.0989, 0.1529, 0.2606], ["N", "4e", 0.1609, 0.0013, 0.2723], ["N", "4e", 0.1931, 0.079, 0.1756], ["N", "4e", 0.4918, 0.1593, 0.8627]]}}, "values": {"formation_energy_eV_per_atom": -0.101, "energy_above_hull_meV_per_atom": 330, "cohesive_energy_eV_per_atom": 4.09, "band_gap_eV": 3.37, "gap_is_direct": false, "least_direct_gap_eV": 3.64, "density_g_per_cm3": 1.86, "volume_Å3_per_atom": 8.27, "magnetic_order": "none", "covalent_groups_of_non_metals_per_formula_unit": {"C2N8O2": 1, "NH4": 2}, "dimensions_of_bonding": 0, "is_polar": false, "nearest_neighbours_Å": {"H–N": 1.03, "O–N": 1.29, "N–N": 1.31, "C–N": 1.34}, "neighbours": {"C": "2 N at 1.34 and 1.36 Å and 1 C at 1.43 Å", "H1 and H2": "1 N at 1.03 to 1.04 Å, facing 1 O at 1.84 to 1.89 Å (N–H···O 162 to 174°)", "H3 and H4": "1 N at 1.03 to 1.04 Å, facing 1 N at 1.95 to 1.97 Å (N–H···N 165 to 173°)", "O": "1 N at 1.29 Å", "N1": "1 O at 1.29 Å, 1 N at 1.34 Å and 1 C at 1.36 Å", "N2 and N4": "2 N at 1.31 to 1.34 Å (107 to 111° apart)", "N3": "1 N at 1.33 Å and 1 C at 1.34 Å (N–N–C 106°)", "N5": "4 H (2 at 1.03 and 2 at 1.04 Å)"}, "lowest_mixture_of_other_formulas": [{"formula": "NH4CH2O2N", "space_group": "Ibam", "share_of_atoms": 0.5, "formation_energy_eV_per_atom": -0.731, "structure_is_from": "the Materials Project"}, {"formula": "N2", "space_group": "P4_2/mnm", "share_of_atoms": 0.273, "formation_energy_eV_per_atom": -0.047, "structure_is_from": "the Materials Project"}, {"formula": "C3H6N6", "space_group": "P2_1/c", "share_of_atoms": 0.227, "formation_energy_eV_per_atom": -0.23}], "energy_above_that_mixture_meV_per_atom": 330}, "notes_on_the_results": {"notes": ["The strongest bonds, judged by their lengths, form separate C₂O₂N₈ and NH₄ groups, and the shortest contact between those is H–O at 1.84 Å. Between atoms other than H it is O–N at 2.87 Å.", "No moments survive from a start with parallel spins.", "The band gap is indirect, from the zone-boundary point k = (0.5, 0, −0.5) to Γ. The least direct gap lies at the zone-boundary point k = (0.5, 0, 0). Here k is in the reciprocal axes of the conventional cell."]}, "run_times": {"relaxation_and_ground_state": ["The learned potential PET-MAD, first guess at the structure, which DFT may not use (44 atoms): 21 s on 4 vCPUs (Intel Xeon).", "r²SCAN+rVV10 single point (44 atoms, 24 k-points, spin-polarised): 11 s on 16 vCPUs (Intel Xeon).", "r²SCAN+rVV10 relaxation, 2 runs (44 atoms): 23 s (120 k-points, 2 steps) and 46 s (24 k-points, 12 steps) on 16 vCPUs (Intel Xeon).", "r²SCAN+rVV10 single point with band energies, 2 runs (44 atoms, 24 k-points): 11 s (bands at 36 k-points) and 20 s (bands at 110 k-points) on 16 vCPUs (Intel Xeon).", "Together these used 31 vCPU-minutes."]}}